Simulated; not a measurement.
{"formula": "Ag2CdSiTe2Se2", "space_group": "C2", "property": "point defect", "of": {"defect": "F on Se's site"}, "method": {"name": "HSE06 supercell at one k-point, with the atoms held where r²SCAN+rVV10 left them after a search in PBEsol, and corrected for its size", "program": "VASP 6.6.1, with our DFT code for the band gap and the permittivities, and pydefect 0.10.1 for the correction"}, "notes": ["Charges from +1 to −1 were calculated, in a supercell of 48 atoms whose images lie 11.4 Å apart. There, at one mean-value k-point, away from Γ, VASP relaxed twelve defect structures with PBEsol, and then, with r²SCAN+rVV10, the best at each charge that the defect held. A relaxation stops, often at its first step in the second functional, once it is predicted to gain under 4 meV more in the first or 8 meV in the second, and that gain is counted. One that runs out of steps may have up to 50 meV left. The size correction (after Kumagai and Oba) uses a static permittivity of 10.2 to 11.5 by axis.", "Only the nearest neighbours are listed, so longer bonds may be left out.", "A shallow level's depth isn't the hybrid's own, since the model takes its mass and permittivity from the study in r²SCAN.", "The remaining notes are on the crystal's structure and ground state.", "r²SCAN+rVV10 puts Cu's and Ag's filled d levels too high, so such a compound's gap is typically 0.6 to 1.1 eV too narrow, and can close.", "With spin–orbit coupling a gap in r²SCAN+rVV10 is usually too narrow, so it needn't be nearer the real one than the gap without."], "values": {"host_band_gap_eV": 1.33, "stable_charges": [1, 0], "transition_levels": [{"charges": "+1/0", "above_valence_band_eV": 1.31, "below_conduction_band_eV": 0.01, "kind": "shallow donor"}]}, "structure": {"cell": {"a": 13.541, "b": 6.044, "c": 6.004, "beta": 114.75}, "sites": [["Ag", "4c", 0.2487, 0, 0.2842], ["Cd", "2a", 0, 0.533, 0], ["Si", "2b", 0, 0.051, 0.5], ["Te", "4c", 0.1277, 0.8039, 0.8387], ["Se", "4c", 0.1102, 0.253, 0.3738]], "relaxed_in": "r²SCAN+rVV10", "starting_structure": "a calculated one from the Open Quantum Materials Database"}, "ground_state": {"method": "r²SCAN+rVV10", "program": "our DFT code", "energy_above_hull_meV_per_atom": 60, "magnetic_order": "none"}, "notes_on_the_results": {"notes": ["VASP then ran HSE06 on three of the defect's structures and on the perfect cell, with the atoms held. Those are the states that were stable in r²SCAN or might become so, and the hybrid hasn't tested any other charge. The valence-band top is the perfect cell's highest level, moved by r²SCAN's step from its k-point to the true top, and the gap of 1.3 eV is HSE06's by our DFT code. These values leave out spin–orbit coupling, which narrows the ground state's gap by 0.11 eV.", "As the Fermi level rises through the gap, the defect's charge goes from +1 to 0. (+1/0) is shallow: no deeper state of its electron was found, and a hydrogen-like model with a calculated band mass of 0.13 free-electron masses binds it by roughly 0.015 eV. No negative state was found to be stable in the gap (though the crossing (+1/−1) lies only 0.11 eV inside the conduction band).", "Counting from the valence-band top, the study from r²SCAN+rVV10's energies, in the same gap, has (+1/−1) at 1.23 eV.", "At a charge of +1, it has 1 Si at 1.61 Å, where Se had 1 Si at 2.29 Å, 2 Ag at 2.61 to 2.64 Å and 1 Cd at 2.71 Å (of which 2 Ag are now 3.80 Å away and 1 Cd is now 3.72 Å away), and lies 0.9 Å off the site, and 2 Ag atoms have moved 0.6 to 0.8 Å away from the defect's site."], "on_the_method": {"known_error": "Twenty donors' levels were 0.13 eV from measured ones on average, but the eight deeper than 0.1 eV were 0.3 off and the worst 1.2."}}, "run_times": {"this_property": ["Our DFT code, r²SCAN single point, 2 runs (8 atoms): 10 s (48 k-points) and 22 s (200 k-points) on 4 vCPUs.", "Our DFT code, r²SCAN single point with band energies, 3 runs (8 atoms, 96 k-points): from 16 s (bands at 17 k-points) to 44 s (bands at 180 k-points) on 4 vCPUs, summing to 96 s.", "Our DFT code, HSE06 single point with band energies (8 atoms, 75 k-points, bands at 2 k-points): 2.4 min on 16 vCPUs (AMD EPYC).", "Our DFT code, HSE06 single point (8 atoms, 75 k-points): 1.8 min on 16 vCPUs (AMD EPYC).", "Our DFT code, r²SCAN single point with band energies (8 atoms, 100 k-points, bands at 4 k-points): 16 s on 4 vCPUs (AMD EPYC).", "Our DFT code, r²SCAN DFPT Γ-point phonons, permittivity and Born charges with their ground state (8 atoms, 96 k-points, 648-point k-mesh for the density and further k-points of its own for the field's response): 3.2 min on 16 vCPUs (AMD EPYC).", "pydefect, finite-size charge corrections, 13 runs: 2 to 3 s each on 4 vCPUs (AMD EPYC), summing to 29 s.", "Its runs, timed or not, include those on the perfect crystal, and the semilocal search for the defect's structures."]}}